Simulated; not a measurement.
{"formula": "Fe3Co5", "space_group": "Cmmm", "property": "magnetocrystalline anisotropy and orbital moments", "method": {"name": "r²SCAN with spin–orbit coupling, in the projected form, by second variation, summed by tetrahedra, without the spins' canting", "program": "dft", "known_error": "On 20 ferromagnetic metals in our tests, given their measured structures and orders, it had the measured easy direction for 16 and the anisotropy constant within a factor of two for 10, but another order can reverse its sign. r²SCAN has no unique form for spins that can tilt. On 60 random magnets with small cells, in the DFT code but with smearing, older PAW data and coarser k-meshes, the spin–orbit part in its multicollinear form, which we trust less, differed from the projected form's by a median of 21%, and had the other sign for 6."}, "notes": ["The anisotropy field is 2K/M, the magnetic hardness is √(K/μ₀M²), and the bound on the energy product is for a coercivity as large as that field.", "The anisotropy is for 0 K, and includes the dipolar energy. We haven't tested the orbital moments against measurements.", "An element's sites are numbered as they come in the structure.", "The remaining notes are on the crystal's structure and ground state.", "r²SCAN puts the magnetic metals Cr, Fe and Co too low in energy beside many of their compounds, so one that has been made can seem unstable, most of all where that element is among its competing phases.", "r²SCAN can give a metal moments that are too large, or that the real one lacks, and can choose the wrong order."], "values": {"anisotropy_constant_MJ_per_m3": 0.095, "anisotropy_energy_meV_per_magnetic_atom": 0.0067, "easy_axis": "a", "hard_axis": "b", "direction_is_clear_of_the_k_point_error": true, "anisotropy_field_T": 0.1, "magnetic_hardness_parameter": 0.15, "bound_on_the_energy_product_kJ_per_m3": 183, "spin_magnetisation_T": 2.34, "orbital_moments_μB": {"spins along a": {"Fe1": 0.052, "Fe2": 0.057, "Co1": 0.089, "Co2": 0.067, "Co3": 0.065}, "spins along c": {"Fe1": 0.052, "Fe2": 0.054, "Co1": 0.09, "Co2": 0.065, "Co3": 0.067}}}, "structure": {"cell": {"a": 5.664, "b": 7.989, "c": 3.997}, "sites": [["Fe", "2a", 0, 0, 0], ["Fe", "4j", 0, 0.2508, 0.5], ["Co", "2b", 0.5, 0, 0], ["Co", "4e", 0.25, 0.25, 0], ["Co", "4h", 0.2494, 0, 0.5]], "relaxed_in": "r²SCAN", "starting_structure": "a calculated one from the Alexandria database"}, "ground_state": {"method": "r²SCAN", "program": "dft", "energy_above_hull_meV_per_atom": 15, "magnetic_order": "ferromagnetic"}, "notes_on_the_results": {"notes": ["Spin–orbit coupling is added to the collinear state by second variation. In r²SCAN the spin moments within atomic spheres are Fe1 3.02, Fe2 3.05, Co1 2.09, Co2 1.99, Co3 1.98 μB. The magnetic atoms are taken to be those of Fe1, Fe2, Co1, Co2 and Co3.", "The easiest direction is a. Spins along c cost 0.0067 meV per magnetic atom more, and along b, the hardest, 0.0170. The barrier between the first two is K = 0.095 MJ/m³, to within about 0.020 from the k-points and how they are summed.", "In meV per magnetic atom, the energy along c less that along a is made of +0.0062 from spin–orbit coupling in second variation with smearing, +0.0007 from removing the smearing and −0.0001 from the dipolar fields between the atoms (without a sample's shape). Half the change in each element's spin–orbit energy is Fe +0.0092, Co −0.0032. That splits what two elements cause together equally between them, and would add up to the first part if second order were exact.", "Orbital moments are means over a site's atoms, projected on orthogonalised (Löwdin) atomic orbitals, in second variation, and positive where parallel to the atom's spin.", "The dipolar part is summed over the spin density of the run without spin–orbit coupling. It leaves out each atom's field on itself, taking an atom to be all the points that lie nearest to it.", "In its projected form, r²SCAN sees the spin density only along the direction that is being tested, so a tilt of the spins away from that direction has no exchange field. Symmetry lets the spins cant when they lie along some of these directions. The projected form leaves out the energy of that canting, which can exceed the whole anisotropy, and reverse its sign.", "The finest k-mesh has 4,096 points. The directions' energies are summed on it by tetrahedra, which have no smearing but converge more slowly with the k-mesh. The density, the spin and orbital moments and the elements' shares have a Gaussian smearing of 0.1 eV. The PAW data and the cutoff, of 561 eV, are the defaults of the DFT code."]}, "run_times": {"this_property": ["r²SCAN single point (8 atoms, 512 k-points, spin-polarised): 53 s on 4 vCPUs (Intel Xeon).", "NumPy and SciPy, dipolar sum over the spin density: 6 s on 4 vCPUs (Intel Xeon).", "r²SCAN single point with force-theorem magnetic anisotropy, continued from the converged state (8 atoms, 512 k-points, 4,096-point k-mesh for the non-self-consistent bands, spin-polarised): 9.5 min on 4 vCPUs (Intel Xeon).", "Together these used 42 vCPU-minutes."]}}